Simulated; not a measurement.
{"formula": "C12H14CoN4O6", "space_group": "P-1", "property": "magnetic ground state among collinear orders", "method": {"name": "r²SCAN+rVV10", "program": "dft", "known_error": "On insulators without a U in our tests, it told rightly whether a magnet has a net moment or is an antiferromagnet in 124 of 135, missed measured ordered moments by 0.4 μB on average, and gave an order to 9 of 22 that really have none. Its competing phases and elements may have used any of our builds. Put on one zero, their energies agreed within 0.13 meV per atom in nine of ten, but about one magnetic run in fifty ended in another state."}, "notes": ["The moments are spins alone, and a site's is that within a sphere whose radius is about 0.4 of its atom's shortest bond.", "A label such as O1 counts that element's sites, in the structure's order.", "Without a U, the gap in r²SCAN+rVV10 of a compound with moments on an open d shell can be several times too narrow."], "caution": "Some of these results are doubtful; see the notes after them.", "values": {"magnetic_order": "ferromagnetic", "kind_of_order_is_decided_in_this_method": false, "net_moment_μB_per_formula_unit": 3.0, "magnetisation_T": 0.1, "site_moments_μB": {"Co": 2.61, "O1": 0.04}, "list_of_orders": [{"order": "spins opposed in all of the Co–Co pairs at 4.99 Å, all at 6.27 Å and none at 12.12 Å", "energy_meV_per_magnetic_atom": -0.3}, {"order": "spins opposed in all of the Co–Co pairs at 4.99 Å, all at 6.27 Å and all at 12.12 Å", "energy_meV_per_magnetic_atom": -0.3}, {"order": "spins opposed in all of the Co–Co pairs at 4.99 Å, none at 6.27 Å and none at 12.12 Å", "energy_meV_per_magnetic_atom": -0.2}, {"order": "spins opposed in all of the Co–Co pairs at 4.99 Å, none at 6.27 Å and all at 12.12 Å", "energy_meV_per_magnetic_atom": -0.2}, {"order": "parallel spins", "energy_meV_per_magnetic_atom": 0}]}, "structure": {"cell": {"a": 4.995, "b": 6.274, "c": 12.12, "alpha": 104.42, "beta": 90.32, "gamma": 112.39}, "sites": [["Co", "1a", 0, 0, 0], ["C", "2i", 0.007, 0.1114, 0.7834], ["C", "2i", 0.0474, 0.1109, 0.6702], ["C", "2i", 0.1484, 0.7519, 0.1442], ["C", "2i", 0.2216, 0.8437, 0.7691], ["C", "2i", 0.2596, 0.8428, 0.6548], ["C", "2i", 0.3939, 0.6882, 0.5837], ["O", "2i", 0.1708, 0.7733, 0.0422], ["O", "2i", 0.2485, 0.6339, 0.1874], ["O", "2i", 0.3916, 0.2907, 0.0712], ["N", "2i", 0.0973, 0.9775, 0.8326], ["N", "2i", 0.1728, 0.978, 0.6058], ["H", "2i", 0.03, 0.7835, 0.3699], ["H", "2i", 0.2971, 0.7384, 0.8098], ["H", "2i", 0.2246, 0.5258, 0.5285], ["H", "2i", 0.3659, 0.4415, 0.1072], ["H", "2i", 0.5354, 0.7824, 0.5279], ["H", "2i", 0.4838, 0.3683, 0.3629], ["H", "2i", 0.5587, 0.3134, 0.0267]], "relaxed_in": "r²SCAN+rVV10", "starting_structure": "a measured one from the Crystallography Open Database"}, "ground_state": {"method": "r²SCAN+rVV10", "program": "dft", "energy_above_hull_meV_per_atom": 177}, "notes_on_the_results": {"notes": ["By their coarse meshes of k-points, the list's energies can be several meV off.", "The lowest orders that were compared lie within 1 meV per magnetic atom of each other, so in this method the crystal would order only below about 10 K, if at all, unless other pairs of spins couple more strongly.", "Its volume ends 8% smaller than in the measured structure from which it began. The calculation leaves out thermal and zero-point expansion.", "The magnetic order is undecided, since the lowest states are too close to rank with confidence. One of them has opposed spins and no net moment, and the values are for another.", "No state is clearly lower than this one, of those found from 13 collinear starts. The list's distances and energies, per Co, are from rougher runs with fewer k-points, on the structure relaxed from parallel spins. With the two compared states relaxed and with the full k-points, the lowest of them lies 0.3 meV per Co below this state, which is too little to count. The list leaves out further states, from 0.0 up.", "Other spin states of Co were relaxed from the one that is given, of a net 3 μB per Co, with any net moment held. They kept its symmetry, so another distortion could lower them. The state of 1 μB lies 27 meV per Co higher."]}}